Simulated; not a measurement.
{"formula": "BiIn2GaS6", "space_group": "P2_1/m", "property": "point defect", "of": {"defect": "Ga on In's site", "site": ["In", "2e", 0.2401, 0.25, 0.7764]}, "method": {"name": "DD-RSH-CAM supercell at one k-point, with the atoms held where r²SCAN+rVV10 left them after a search in PBEsol, and corrected for its size", "program": "VASP 6.6.1, with our DFT code for the band gap and the permittivities, and pydefect 0.10.1 for the correction", "known_error": "This sort of defect wasn't checked systematically, but donors' levels deeper than 0.1 eV were 0.4 eV from measured ones on average, and anion vacancies' 0.2 eV."}, "notes": ["Charges from +2 to −2 were calculated, in a supercell of 60 atoms whose images lie 11.2 Å apart. There, at one mean-value k-point, away from Γ, VASP relaxed 17 defect structures with PBEsol, and then, with r²SCAN+rVV10, the best at each charge that the defect held. A relaxation stops, often at its first step in the second functional, once it is predicted to gain under 4 meV more in the first or 8 meV in the second, and that gain is counted. One that runs out of steps may have up to 50 meV left. The size correction (after Kumagai and Oba) uses a static permittivity of 13 to 25 by axis. Of two sites it is on the one that is lowest at a charge of 0, by 0.04 eV in PBEsol. Its other charges were started only there, and on another site its levels may differ.", "An electron that might trap itself beside it wasn't sought.", "The remaining notes are on the crystal's structure and ground state.", "Without spin–orbit coupling, the gap in r²SCAN+rVV10 of a compound of Pb, Bi or Po can be far wider than the real one, as it is in PbTe and Bi₂Te₃.", "With spin–orbit coupling a gap in r²SCAN+rVV10 is usually too narrow, so it needn't be nearer the real one than the gap without."], "caution": "Some of these results are doubtful; see the notes after them.", "structure": {"cell": {"a": 11.186, "b": 3.8, "c": 12.283, "beta": 116.81}, "sites": [["Bi", "2e", 0.0936, 0.25, 0.388], ["In", "2e", 0.2401, 0.25, 0.7764], ["In", "2e", 0.4498, 0.25, 0.3563], ["Ga", "2e", 0.6666, 0.25, 0.9058], ["S", "2e", 0.0109, 0.25, 0.7803], ["S", "2e", 0.2381, 0.25, 0.1309], ["S", "2e", 0.4584, 0.25, 0.7336], ["S", "2e", 0.6418, 0.25, 0.0769], ["S", "2e", 0.656, 0.25, 0.5688], ["S", "2e", 0.8593, 0.25, 0.396]], "relaxed_in": "r²SCAN+rVV10", "starting_structure": "a calculated one from the Materials Project"}, "values": {"stable_charges": null, "transition_levels": null}, "ground_state": {"method": "r²SCAN+rVV10", "program": "our DFT code", "energy_above_hull_meV_per_atom": 0, "magnetic_order": "none"}, "notes_on_the_results": {"notes": ["VASP then ran DD-RSH-CAM on five of the defect's structures and on the perfect cell, with the atoms held. Those are the states that were stable in r²SCAN or might become so, and the hybrid hasn't tested any other charge. The valence-band top is the perfect cell's highest level, moved by r²SCAN's step from its k-point to the true top, and the gap of 3.0 eV is DD-RSH-CAM's by our DFT code. These values leave out spin–orbit coupling, which narrows the ground state's gap by 0.31 eV. DD-RSH-CAM's share of exact exchange falls from 100% at short range to 14% at long range, which is the inverse of the crystal's electronic permittivity, and is half way between at 0.4 Å.", "Its levels in DD-RSH-CAM aren't settled, since at a charge of +1 a carrier has a wide orbital, which in so small a cell gains up to 0.2 eV too much by exchange with itself.", "Counting from the valence-band top, the study from r²SCAN+rVV10's energies, in HSE06's gap of 2.7 eV, has (+1/0) at 0.10 eV; (0/−1) at 2.64 eV. That puts (+1/0) 2.62 eV and (0/−1) 0.08 eV below HSE06's conduction-band bottom. That study's energy at a charge of +1 isn't plain r²SCAN's, whose self-interaction tends to spread a carrier. The trapped hole's energy is taken from its orbital, as calculated in the same structure without that carrier.", "These further numbers aren't settled. By DD-RSH-CAM's own states, at +2, +1, 0, −1 and −2, (+1/0) lies 0.08 eV above the valence-band top, and (0/−1) lies 0.07 eV below the conduction-band bottom. The energy of so spread a hole depends on the cell. At its one k-point, the perfect crystal's highest filled level lies 0.04 eV below the valence-band top, and the hole gains up to 0.23 eV by exchange with itself."]}, "run_times": {"this_property": ["Our DFT code, r²SCAN DFPT permittivity and Born charges with their ground state (20 atoms, 40 k-points, further k-points of its own for the field's response): 4.7 min on 4 vCPUs (Intel Xeon 6975P-C).", "Our DFT code, RPA@r²SCAN dielectric matrix at one q-point with its ground state (20 atoms, 2 k-points, 1,944 empty bands, 150 eV screening cutoff): 98 s on 16 vCPUs (Intel Xeon).", "Our DFT code, DD-RSH-CAM single point (20 atoms, 20 k-points): 51 s on 32 vCPUs (AMD EPYC).", "Our DFT code, DD-RSH-CAM's screened stand-in single point with band energies (20 atoms, 20 k-points, bands at 5 k-points): 3.0 min on 32 vCPUs (AMD EPYC).", "Our DFT code, r²SCAN single point, 2 runs (20 atoms): 8 s (24 k-points) and 22 s (84 k-points) on 4 vCPUs (AMD EPYC 9R45).", "Our DFT code, r²SCAN single point with band energies, 5 runs (20 atoms): from 17 s (24 k-points, bands at 45 k-points) to 27 s (24 k-points, bands at 57 k-points) on 4 vCPUs, summing to 1.8 min.", "Our DFT code, HSE06 single point with band energies (20 atoms, 20 k-points, bands at 5 k-points): 2.4 min on 32 vCPUs (AMD EPYC).", "Our DFT code, r²SCAN DFPT Γ-point phonons, permittivity and Born charges with their ground state (20 atoms, 40 k-points, further k-points of its own for the field's response): 2.2 min on 16 vCPUs (Intel Xeon).", "pydefect, finite-size charge corrections, 24 runs: 2 to 7 s each on 4 vCPUs, summing to 71 s.", "Its runs, timed or not, include those on the perfect crystal, and the semilocal search for the defect's structures."]}}